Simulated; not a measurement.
{"series": "Ions by the loss of I from SnBr₄₋ₙIₙ, in the gas", "what_changes": "the number of Br ligands that I replaces, n", "about": "These values are gathered from the members' own records, and the series may have further members that aren't given here. A pair of members is compared in the methods that have both. The methods disagree on it if two put it in opposite orders, each by more than any stated margin, and it's otherwise too close to tell if one is within that margin. Signs are counted likewise. A percentage is null where the mean size is within the margin. Agreement between methods doesn't show that they're right.", "quantities": [{"quantity": "the threshold at 0 K of dissociative attachment, with the electron on what is lost, in eV", "methods_and_checks": ["A threshold is the least energy that an electron has to bring for the parts at rest, with no barrier or resonance calculated, and a negative one means that the step gives out energy. Single points in PySCF, in a triple-zeta basis with diffuse functions (quadruple zeta for CCSD(T)), on ωB97X-D3(BJ) structures, with a shared spin–orbit shift and, unless the value is vertical, zero-point energy. A member may never have been made. Each ion has the lowest form that any start reached. Other isomers weren't searched for, and may lie lower. Thresholds of attachment aren't checked against measurements."], "members": [{"member": "e⁻ + SnBr3I → SnBr3 + I⁻", "ωB97M-V": -0.65, "PBE0-D3(BJ)": -0.64, "r²SCAN-D4": -0.75, "B2GP-PLYP-D3(BJ)": -0.54, "CCSD(T)": -0.59}, {"member": "e⁻ + SnBrI3 → SnBrI2 + I⁻", "ωB97M-V": -0.7, "PBE0-D3(BJ)": -0.69, "r²SCAN-D4": -0.82, "B2GP-PLYP-D3(BJ)": -0.6, "CCSD(T)": -0.66}, {"member": "e⁻ + SnI4 → SnI3 + I⁻", "ωB97M-V": -0.72, "PBE0-D3(BJ)": -0.71, "r²SCAN-D4": -0.85, "B2GP-PLYP-D3(BJ)": -0.62, "CCSD(T)": -0.69}], "agreement": {"margin": 0.05, "all methods": {"on_each_member's_sign": {"agree": 3, "disagree": 0}, "on_each_pair's_order": {"agree": 1, "disagree": 0, "too_close_to_tell": 2}}, "PBE0-D3(BJ) against ωB97M-V": {"on_each_member's_sign": {"agree": 3, "disagree": 0}, "on_each_pair's_order": {"agree": 1, "disagree": 0, "too_close_to_tell": 2}, "mean_difference": 0.01, "mean_absolute_difference_as_percent_of_the_mean_size": 1.4, "mean_absolute_difference_in_changes_between_members_as_percent_of_their_mean_size": null}, "r²SCAN-D4 against ωB97M-V": {"on_each_member's_sign": {"agree": 3, "disagree": 0}, "on_each_pair's_order": {"agree": 1, "disagree": 0, "too_close_to_tell": 2}, "mean_difference": -0.117, "mean_absolute_difference_as_percent_of_the_mean_size": 16.9, "mean_absolute_difference_in_changes_between_members_as_percent_of_their_mean_size": null}, "B2GP-PLYP-D3(BJ) against ωB97M-V": {"on_each_member's_sign": {"agree": 3, "disagree": 0}, "on_each_pair's_order": {"agree": 1, "disagree": 0, "too_close_to_tell": 2}, "mean_difference": 0.103, "mean_absolute_difference_as_percent_of_the_mean_size": 15.0, "mean_absolute_difference_in_changes_between_members_as_percent_of_their_mean_size": null}, "CCSD(T) against ωB97M-V": {"on_each_member's_sign": {"agree": 3, "disagree": 0}, "on_each_pair's_order": {"agree": 1, "disagree": 0, "too_close_to_tell": 2}, "mean_difference": 0.0433, "mean_absolute_difference_as_percent_of_the_mean_size": 6.3, "mean_absolute_difference_in_changes_between_members_as_percent_of_their_mean_size": null}}}, {"quantity": "the threshold at 0 K of dissociative ionisation, in eV", "methods_and_checks": ["A threshold is the least energy that an electron has to bring for the parts at rest, with no barrier or resonance calculated, and a negative one means that the step gives out energy. Single points in PySCF, in a triple-zeta basis with diffuse functions (quadruple zeta for CCSD(T)), on ωB97X-D3(BJ) structures, with a shared spin–orbit shift and, unless the value is vertical, zero-point energy. A member may never have been made. Each ion has the lowest form that any start reached. Other isomers weren't searched for, and may lie lower. The check that follows covers only the members that are marked as within it. On 16 measured thresholds of dissociative ionisation (of halomethanes, three hydrides and three carbonyls), ωB97M-V is off by a mean of 0.25 eV (2.1%), which passes the limit of 3% that was set beforehand, as do its trends."], "members": [{"member": "e⁻ + SnBr3I → SnBr3⁺ + I + 2 e⁻", "ωB97M-V": 10.53, "PBE0-D3(BJ)": 10.59, "r²SCAN-D4": 10.59, "B2GP-PLYP-D3(BJ)": 10.6, "CCSD(T)": 10.57}, {"member": "e⁻ + SnBrI3 → SnBrI2⁺ + I + 2 e⁻", "ωB97M-V": 10.11, "PBE0-D3(BJ)": 10.16, "r²SCAN-D4": 10.13, "B2GP-PLYP-D3(BJ)": 10.13, "CCSD(T)": 10.09}, {"member": "e⁻ + SnI4 → SnI3⁺ + I + 2 e⁻", "ωB97M-V": 9.94, "PBE0-D3(BJ)": 9.97, "r²SCAN-D4": 9.93, "B2GP-PLYP-D3(BJ)": 9.93, "CCSD(T)": 9.88}], "agreement": {"margin": 0.05, "all methods": {"on_each_member's_sign": {"agree": 3, "disagree": 0}, "on_each_pair's_order": {"agree": 3, "disagree": 0}}, "PBE0-D3(BJ) against ωB97M-V": {"on_each_member's_sign": {"agree": 3, "disagree": 0}, "on_each_pair's_order": {"agree": 3, "disagree": 0}, "mean_difference": 0.0467, "mean_absolute_difference_as_percent_of_the_mean_size": 0.5, "mean_absolute_difference_in_changes_between_members_as_percent_of_their_mean_size": 5.1}, "r²SCAN-D4 against ωB97M-V": {"on_each_member's_sign": {"agree": 3, "disagree": 0}, "on_each_pair's_order": {"agree": 3, "disagree": 0}, "mean_difference": 0.0233, "mean_absolute_difference_as_percent_of_the_mean_size": 0.3, "mean_absolute_difference_in_changes_between_members_as_percent_of_their_mean_size": 11.9}, "B2GP-PLYP-D3(BJ) against ωB97M-V": {"on_each_member's_sign": {"agree": 3, "disagree": 0}, "on_each_pair's_order": {"agree": 3, "disagree": 0}, "mean_difference": 0.0267, "mean_absolute_difference_as_percent_of_the_mean_size": 0.3, "mean_absolute_difference_in_changes_between_members_as_percent_of_their_mean_size": 13.6}, "CCSD(T) against ωB97M-V": {"on_each_member's_sign": {"agree": 3, "disagree": 0}, "on_each_pair's_order": {"agree": 3, "disagree": 0}, "mean_difference": -0.0133, "mean_absolute_difference_as_percent_of_the_mean_size": 0.4, "mean_absolute_difference_in_changes_between_members_as_percent_of_their_mean_size": 16.9}}}, {"quantity": "the threshold at 0 K of dissociative attachment, with the electron on what remains, in eV", "methods_and_checks": ["A threshold is the least energy that an electron has to bring for the parts at rest, with no barrier or resonance calculated, and a negative one means that the step gives out energy. Single points in PySCF, in a triple-zeta basis with diffuse functions (quadruple zeta for CCSD(T)), on ωB97X-D3(BJ) structures, with a shared spin–orbit shift and, unless the value is vertical, zero-point energy. A member may never have been made. Each ion has the lowest form that any start reached. Other isomers weren't searched for, and may lie lower. Thresholds of attachment aren't checked against measurements."], "members": [{"member": "e⁻ + SnBr3I → SnBr3⁻ + I", "ωB97M-V": -1.74, "PBE0-D3(BJ)": -1.58, "r²SCAN-D4": -1.65, "B2GP-PLYP-D3(BJ)": -1.66, "CCSD(T)": -1.72}, {"member": "e⁻ + SnBrI3 → SnBrI2⁻ + I", "ωB97M-V": -1.72, "PBE0-D3(BJ)": -1.55, "r²SCAN-D4": -1.62, "B2GP-PLYP-D3(BJ)": -1.61, "CCSD(T)": -1.68}, {"member": "e⁻ + SnI4 → SnI3⁻ + I", "ωB97M-V": -1.71, "PBE0-D3(BJ)": -1.54, "r²SCAN-D4": -1.61, "B2GP-PLYP-D3(BJ)": -1.58, "CCSD(T)": -1.67}], "agreement": {"margin": 0.05, "all methods": {"on_each_member's_sign": {"agree": 3, "disagree": 0}, "on_each_pair's_order": {"agree": 0, "disagree": 0, "too_close_to_tell": 3}}, "PBE0-D3(BJ) against ωB97M-V": {"on_each_member's_sign": {"agree": 3, "disagree": 0}, "on_each_pair's_order": {"agree": 0, "disagree": 0, "too_close_to_tell": 3}, "mean_difference": 0.167, "mean_absolute_difference_as_percent_of_the_mean_size": 9.7, "mean_absolute_difference_in_changes_between_members_as_percent_of_their_mean_size": null}, "r²SCAN-D4 against ωB97M-V": {"on_each_member's_sign": {"agree": 3, "disagree": 0}, "on_each_pair's_order": {"agree": 0, "disagree": 0, "too_close_to_tell": 3}, "mean_difference": 0.0967, "mean_absolute_difference_as_percent_of_the_mean_size": 5.6, "mean_absolute_difference_in_changes_between_members_as_percent_of_their_mean_size": null}, "B2GP-PLYP-D3(BJ) against ωB97M-V": {"on_each_member's_sign": {"agree": 3, "disagree": 0}, "on_each_pair's_order": {"agree": 0, "disagree": 0, "too_close_to_tell": 3}, "mean_difference": 0.107, "mean_absolute_difference_as_percent_of_the_mean_size": 6.2, "mean_absolute_difference_in_changes_between_members_as_percent_of_their_mean_size": null}, "CCSD(T) against ωB97M-V": {"on_each_member's_sign": {"agree": 3, "disagree": 0}, "on_each_pair's_order": {"agree": 0, "disagree": 0, "too_close_to_tell": 3}, "mean_difference": 0.0333, "mean_absolute_difference_as_percent_of_the_mean_size": 1.9, "mean_absolute_difference_in_changes_between_members_as_percent_of_their_mean_size": null}}}]}